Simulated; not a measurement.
{"formula": "GaAlS3", "space_group": "Cmc2_1", "property": "one free layer's structure and bands, and the energy to peel it off the crystal", "method": {"name": "r²SCAN+rVV10, with HSE06 for the gap that is marked so", "program": "dft", "known_error": "In our tests its exfoliation energies lay within the wide scatter of measurements for three crystals and 35% under the one measurement for a fourth, the gaps of 11 monolayers were on average a fifth narrower than tunnelling spectra give on a substrate (which itself narrows them), and the ionisation energies of three dichalcogenides were within 0.15 eV of the usual values on a substrate, so that with the narrow gaps their affinities came out 0.4 to 0.6 eV too large, while wide-gap BN's ionisation energy was 1.5 eV too small. Those tests were all without HSE06."}, "notes": ["X lies along the layer's a, and Y along its b.", "The layer's values leave out spin–orbit coupling.", "The shortest contact between the crystal's layers is S–S.", "The layer was relaxed with about 14 Å of vacuum between its images, keeping its symmetry, and wasn't tested for distortions or unstable vibrations. Its cell is converged to about 0.3% by its stress, with any steps made between relaxations in fixed cells.", "The space group and the ground state are the bulk crystal's, as are the sizes of the errors in the later notes, though their warnings about the method hold for the layer too.", "The remaining notes are on the crystal's structure and ground state.", "The gap in r²SCAN+rVV10 is typically 20 to 30% too narrow, by our tests."], "caution": "Some of these results are doubtful; see the notes after them.", "structure": {"free_layer": {"layer_group_in_its_standard_setting": "pm2_1n", "cell": {"a": 3.591, "b": 5.88, "gamma": 90.0}, "columns": ["element", "x", "y", "height_Å"], "atoms": [["Ga", 0.5, 0.5298, -2.419], ["Ga", 0.0, 0.0298, 2.419], ["Al", 0.0, 0.9704, -1.48], ["Al", 0.5, 0.4704, 1.48], ["S", 0.0, 0.7002, -3.37], ["S", 0.5, 0.1538, -2.58], ["S", 0.5, 0.7344, -0.429], ["S", 0.0, 0.2344, 0.429], ["S", 0.0, 0.6538, 2.58], ["S", 0.5, 0.2002, 3.37]], "relaxed_in": "r²SCAN+rVV10"}, "bulk_crystal": {"cell": {"a": 3.599, "b": 18.502, "c": 5.874}, "sites": [["Ga", "4a", 0, 0.1181, 0], ["Al", "4a", 0, 0.3294, 0.0599], ["S", "4a", 0, 0.1112, 0.3766], ["S", "4a", 0, 0.2263, 0.7971], ["S", "4a", 0, 0.4322, 0.3275]], "relaxed_in": "r²SCAN+rVV10", "starting_structure": "a calculated one from the Alexandria database"}}, "values": {"exfoliation_energy_meV_per_Å2": 17.9, "exfoliation_energy_meV_per_atom": 38, "layer_band_gap_eV": 3.39, "layer_gap_is_direct": null, "layer_least_direct_gap_eV": 3.46, "layer_least_direct_gap_at": "a point 0.5 of the way from Γ to Y", "layer_band_gap_hse06_eV": 3.95, "layer_ionisation_energy_eV": 7.1, "layer_electron_affinity_eV": 3.71, "layer_magnetic_order": "none", "layer_thickness_between_outermost_nuclei_Å": 6.74, "layer_strain_when_freed_percent": {"least": -0.2, "greatest": 0.1}, "layer_spacing_in_the_crystal_Å": 9.25, "shortest_contact_between_layers_Å": 3.78}, "ground_state": {"method": "r²SCAN+rVV10", "program": "dft", "energy_above_hull_meV_per_atom": 5, "magnetic_order": "none"}, "notes_on_the_results": {"notes": ["The layer's gap comes out indirect, with its valence top at Γ and its conduction bottom at a point 0.6 of the way from Γ to Y, but by under 0.1 eV, too little for the method to settle.", "In HSE06, by the DFT code, at the same positions and without spin–orbit coupling, the layer's gap is 3.95 eV, direct or nearly so. The crystal's gap in HSE06 is 3.50 eV.", "The remaining notes are on the crystal's structure and ground state.", "The crystal lies 5 meV per atom above another structure of this formula, one built by analogy with a form of GaCrSe₃, in space group Pnma."]}, "run_times": {"this_property": ["r²SCAN+rVV10 single point, 8 runs (10 atoms): from 13 s (84 k-points) to 17 s (28 k-points, cell with vacuum) on 4 vCPUs (AMD EPYC), summing to 1.9 min.", "r²SCAN+rVV10 relaxation in a fixed cell, 4 runs (10 atoms, 28 k-points, cell with vacuum): from 17 s (3 steps) to 25 s (4 steps) on 4 vCPUs (AMD EPYC), summing to 89 s.", "r²SCAN+rVV10 single point with band energies (10 atoms, 28 k-points, bands at 61 k-points, cell with vacuum): 15 s on 16 vCPUs (AMD EPYC).", "r²SCAN+rVV10 single point with band energies, 5 runs (10 atoms, 28 k-points, cell with vacuum): from 17 s to 22 s (both of those: bands at 12 k-points) on 4 vCPUs (AMD EPYC), summing to 99 s.", "HSE06 single point with band energies, 2 runs (10 atoms, bands at 5 k-points): 21 s (18 k-points, cell with vacuum) and 30 s (80 k-points) on 16 vCPUs (AMD EPYC).", "Together these used 38 vCPU-minutes."]}}